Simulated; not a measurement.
{"series": "Ti(CH3CH(CH2)CH3)Cl3* → TiCl3* + CH3CH(CH2)CH3* (CH3CH(CH2)CH3 is isobutyl, C4H9), on the clean faces of conductors", "what_changes": "the face", "about": "These values are gathered from the members' own records, and the series may have further members that aren't given here. A pair of members is compared in the methods that have both. The methods disagree on it if two put it in opposite orders, each by more than any stated margin, and it's otherwise too close to tell if one is within that margin. Signs are counted likewise. A percentage is null where the mean size is within the margin. Agreement between methods doesn't show that they're right.", "quantities": [{"quantity": "the reaction's energy, in eV", "methods_and_checks": ["Plane-wave PAW DFT. rev-vdW-DF2 made the structures and vibrations, from starts that learned potentials proposed, and r²SCAN+rVV10, optB88-vdW and RPBE are single points on those structures. optB88-vdW is close kin to rev-vdW-DF2, so their agreement shows little, and RPBE has no dispersion, so it binds large fragments too weakly. A star marks what is adsorbed. Each fragment is alone in its cell on a clean face, where a film that grows is crowded and rough. Energies are electronic, with no zero-point energy unless they say so. Against 9 binding energies of H, O and small molecules on Ru, Rh and Ir, derived from measurements, the mean absolute error was 0.33 eV (29% of the mean size) in rev-vdW-DF2, 0.49 (43%) in r²SCAN+rVV10, 0.33 (29%) in optB88-vdW and 0.29 (25%) in RPBE. In rev-vdW-DF2, all of them were too strong. RPBE's error is mostly that of NH₃ and two alkanes, which it binds too weakly or not at all. In rev-vdW-DF2, 7 differences between them of over 0.2 eV (0.61 on average) were 25% off, and 100% had the right sign. So rev-vdW-DF2 missed our pass mark (0.2 eV and 25%, with differences under 50% off and 85% right in sign). Trends between faces are barely tested. No measured case had a halogen, a precursor or a large ligand, or was on Mo or a compound. In all 26 whole reactions that were checked against tabulated enthalpies (of metal halides, carbonyls and RuO₄), all four methods put the way from the gaseous precursor to the film too far uphill, by a mean 1.6 to 1.9 eV a molecule (47% to 57% of the mean size). Their spread doesn't show this error, and how it's shared among the steps is unknown."], "members": [{"member": "Al₃Ti(110)", "note": "TiCl3* has a moment in r²SCAN+rVV10 that differs from rev-vdW-DF2's by over 2 μB, so that energy may include the slab's own magnetism.", "rev-vdW-DF2": 0.29, "r²SCAN+rVV10": 0.23, "optB88-vdW": 0.26, "RPBE": -0.08}, {"member": "γ-TiAl(110)", "note": "TiCl3* has a moment, but r²SCAN+rVV10 would make the whole slab a magnet. So that method ran without spin, and its energy includes rev-vdW-DF2's change with spin, of -0.01 eV. TiCl3* has a moment in RPBE that differs from rev-vdW-DF2's by over 2 μB, so that energy may include the slab's own magnetism.", "rev-vdW-DF2": 0.35, "r²SCAN+rVV10": 0.46, "optB88-vdW": 0.33, "RPBE": -0.05}], "agreement": {"margin": 0.05, "all methods but RPBE": {"on_each_member's_sign": {"agree": 2, "disagree": 0}, "on_each_pair's_order": {"agree": 1, "disagree": 0}}, "all methods": {"on_each_member's_sign": {"agree": 0, "disagree": 1, "too_close_to_tell": 1}, "on_each_pair's_order": {"agree": 0, "disagree": 0, "too_close_to_tell": 1}}, "r²SCAN+rVV10 against rev-vdW-DF2": {"on_each_member's_sign": {"agree": 2, "disagree": 0}, "on_each_pair's_order": {"agree": 1, "disagree": 0}, "mean_difference": 0.025, "mean_absolute_difference_as_percent_of_the_mean_size": 26.6, "mean_absolute_difference_in_changes_between_members_as_percent_of_their_mean_size": 283.3}, "optB88-vdW against rev-vdW-DF2": {"on_each_member's_sign": {"agree": 2, "disagree": 0}, "on_each_pair's_order": {"agree": 1, "disagree": 0}, "mean_difference": -0.025, "mean_absolute_difference_as_percent_of_the_mean_size": 7.8, "mean_absolute_difference_in_changes_between_members_as_percent_of_their_mean_size": 16.7}, "RPBE against rev-vdW-DF2": {"on_each_member's_sign": {"agree": 0, "disagree": 1, "too_close_to_tell": 1}, "on_each_pair's_order": {"agree": 0, "disagree": 0, "too_close_to_tell": 1}, "mean_difference": -0.385, "mean_absolute_difference_as_percent_of_the_mean_size": 120.3, "mean_absolute_difference_in_changes_between_members_as_percent_of_their_mean_size": 50.0}}}, {"quantity": "the barrier, as the rise from the reactants to the highest of them, the top and the products, in eV", "methods_and_checks": ["Plane-wave PAW DFT. rev-vdW-DF2 made the structures and vibrations, from starts that learned potentials proposed, and r²SCAN+rVV10, optB88-vdW and RPBE are single points on those structures. optB88-vdW is close kin to rev-vdW-DF2, so their agreement shows little, and RPBE has no dispersion, so it binds large fragments too weakly. A star marks what is adsorbed. Each fragment is alone in its cell on a clean face, where a film that grows is crowded and rough. Energies are electronic, with no zero-point energy unless they say so. Against 15 barriers of small molecules on Ru, Rh, Ir and NiAl, derived from measurements (three are those of functionals that match molecular beams, one of them RPBE), the mean absolute error was 0.41 eV (46% of the mean size) in rev-vdW-DF2, 0.50 (55%) in r²SCAN+rVV10, 0.35 (39%) in optB88-vdW and 0.16 (18%) in RPBE. On average rev-vdW-DF2 put the 7 from the gas 0.56 eV (77%) too low, the 5 splittings on the surface 0.29 eV (31%) too low and the 3 recombinations 0.28 eV (22%) too high. In rev-vdW-DF2, 29 differences between them of over 0.2 eV (0.87 on average) were 58% off, and 86% had the right sign. So rev-vdW-DF2 missed our pass mark (0.2 eV and 25%, with differences under 50% off and 85% right in sign). RPBE met it. Trends between faces are barely tested. No measured case had a halogen, a precursor or a large ligand, or was on Mo or a silicide. In all 26 whole reactions that were checked against tabulated enthalpies (of metal halides, carbonyls and RuO₄), all four methods put the way from the gaseous precursor to the film too far uphill, by a mean 1.6 to 1.9 eV a molecule (47% to 57% of the mean size). Their spread doesn't show this error, and how it's shared among the steps is unknown."], "members": [{"member": "Al₃Ti(110)", "note": "TiCl3* has a moment in r²SCAN+rVV10 that differs from rev-vdW-DF2's by over 2 μB, so that energy may include the slab's own magnetism.", "rev-vdW-DF2": 0.58, "r²SCAN+rVV10": 0.49, "optB88-vdW": 0.59, "RPBE": 0.46}, {"member": "γ-TiAl(110)", "note": "TiCl3* has a moment, but r²SCAN+rVV10 would make the whole slab a magnet. So that method ran without spin, and its energy includes rev-vdW-DF2's change with spin, of -0.01 eV. TiCl3* has a moment in RPBE that differs from rev-vdW-DF2's by over 2 μB, so that energy may include the slab's own magnetism.", "rev-vdW-DF2": 0.61, "r²SCAN+rVV10": 0.67, "optB88-vdW": 0.63, "RPBE": 0.56}], "agreement": {"margin": 0.05, "all methods but RPBE": {"on_each_member's_sign": {"agree": 2, "disagree": 0}, "on_each_pair's_order": {"agree": 0, "disagree": 0, "too_close_to_tell": 1}}, "all methods": {"on_each_member's_sign": {"agree": 2, "disagree": 0}, "on_each_pair's_order": {"agree": 0, "disagree": 0, "too_close_to_tell": 1}}, "r²SCAN+rVV10 against rev-vdW-DF2": {"on_each_member's_sign": {"agree": 2, "disagree": 0}, "on_each_pair's_order": {"agree": 0, "disagree": 0, "too_close_to_tell": 1}, "mean_difference": -0.015, "mean_absolute_difference_as_percent_of_the_mean_size": 12.6, "mean_absolute_difference_in_changes_between_members_as_percent_of_their_mean_size": null}, "optB88-vdW against rev-vdW-DF2": {"on_each_member's_sign": {"agree": 2, "disagree": 0}, "on_each_pair's_order": {"agree": 0, "disagree": 0, "too_close_to_tell": 1}, "mean_difference": 0.015, "mean_absolute_difference_as_percent_of_the_mean_size": 2.5, "mean_absolute_difference_in_changes_between_members_as_percent_of_their_mean_size": null}, "RPBE against rev-vdW-DF2": {"on_each_member's_sign": {"agree": 2, "disagree": 0}, "on_each_pair's_order": {"agree": 0, "disagree": 0, "too_close_to_tell": 1}, "mean_difference": -0.085, "mean_absolute_difference_as_percent_of_the_mean_size": 14.3, "mean_absolute_difference_in_changes_between_members_as_percent_of_their_mean_size": null}}}]}